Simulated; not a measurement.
{"formula": "TlCuZrTe3", "space_group": "P2_1/m", "property": "orbital make-up of the electronic states", "method": {"name": "r²SCAN+rVV10, with Löwdin's projections of the states", "program": "our DFT code", "known_error": "In our tests on 61 crystals, our DFT code and VASP agreed within 0.05 eV on a centre and 1 point on a share nine times in ten, but another choice of orbitals often changes a share by 10 to 60% of itself, and typically moves a centre by 0.1 eV, or by 0.3 for an early metal's d and 0.7 for a metal's p."}, "notes": ["Our DFT code projects the states on free atoms' orbitals, made orthogonal by Löwdin's method, and our own script averages over energy, so counts and shares are approximate.", "A shell's centre is the mean energy of the middle 80% of its filled states, over all its element's atoms, and its marks are the means around their 10% and 90% points. Its count includes its share of the bonds, so a formally empty shell has one too.", "The shares of the highest filled and the lowest empty state are means over any states that are degenerate with them. Those within 0.3 eV can differ, since a flatter band nearby can outweigh that state.", "The rest of the states lies in shells that aren't named, such as most elements' outer s, or in no orbital, as between the atoms. Most metals' empty p shells aren't projected on, so their neighbours' counts and shares take in part of that weight.", "These states are calculated without spin–orbit coupling, which would split Te 5p and Tl 6p, and could mix or swap the make-up of the band edges.", "The remaining notes are on the crystal's structure and ground state.", "The ground state's two gaps alone don't show whether spin–orbit coupling has inverted the bands.", "r²SCAN+rVV10 puts Cu's and Ag's filled d levels too high, so such a compound's gap is typically 0.6 to 1.1 eV too narrow, and can close.", "With spin–orbit coupling a gap in r²SCAN+rVV10 is usually too narrow, unless the bands are inverted, so it needn't be nearer the real one than the gap without."], "values": {"filled_shells": {"Tl 6s": {"electrons_per_atom": 1.9, "centre_eV": -5.4, "lower_mark_eV": -6.7, "upper_mark_eV": -2.0}, "Tl 6p": {"electrons_per_atom": 1.1, "centre_eV": null, "lower_mark_eV": null, "upper_mark_eV": -1.5}, "Cu 3d": {"electrons_per_atom": 9.8, "centre_eV": -2.8, "lower_mark_eV": -3.8, "upper_mark_eV": -1.6}, "Zr 4d": {"electrons_per_atom": 2.9, "centre_eV": -2.88, "lower_mark_eV": null, "upper_mark_eV": -1.1}, "Te 5s": {"electrons_per_atom": 1.8, "centre_eV": -11.38, "lower_mark_eV": -12.1, "upper_mark_eV": -8.5}, "Te 5p": {"electrons_per_atom": 4.5, "centre_eV": -2.88, "lower_mark_eV": -5.0, "upper_mark_eV": -1.0}}, "shares_within_0.3_eV_of_the_valence_band_top_percent": {"Te 5p": 63, "Cu 3d": 15, "Zr 4d": 15, "Tl 6s": 3, "Tl 6p": 2, "the rest": 2}, "shares_within_0.3_eV_of_the_conduction_band_bottom_percent": {"Zr 4d": 72, "Te 5p": 15, "Tl 6p": 3, "Cu 3d": 2, "Te 5s": 1, "Tl 6s": 1, "the rest": 6}, "shares_of_the_highest_filled_state_percent": {"Te 5p": 69, "Cu 3d": 16, "Zr 4d": 14, "Tl 6p": 1, "the rest": 1}, "shares_of_the_lowest_empty_state_percent": {"Zr 4d": 73, "Te 5p": 11, "Tl 6p": 5, "Cu 3d": 2, "Te 5s": 2, "Tl 6s": 1, "the rest": 6}}, "structure": {"cell": {"a": 8.479, "b": 4.089, "c": 10.764, "beta": 111.42}, "sites": [["Tl", "2e", 0.2096, 0.25, 0.1928], ["Cu", "2e", 0.417, 0.25, 0.8935], ["Zr", "2e", 0.7931, 0.25, 0.3277], ["Te", "2e", 0.4401, 0.25, 0.659], ["Te", "2e", 0.744, 0.25, 0.0543], ["Te", "2e", 0.9398, 0.25, 0.6264]], "relaxed_in": "r²SCAN+rVV10", "starting_structure": "a calculated one from the Alexandria database"}, "ground_state": {"method": "r²SCAN+rVV10", "program": "our DFT code", "energy_above_hull_meV_per_atom": 9, "magnetic_order": "none"}, "notes_on_the_results": {"notes": ["Part of Tl 6p lies far down, among the s bands, which pull its lower mark down to −11.6 eV, and can pull its centre too, which comes out at −4.87 eV, so neither is given as a value.", "Part of Zr 4d lies far down, among the s bands, which pull its lower mark down to −7.6 eV, so that isn't given as a value.", "Energies are from the valence-band top, and states are counted down to −12 eV, or −17 for Tl 6s, Tl 6p, Zr 4d, Te 5s and Te 5p. A shell may have gaps between its marks, so its centre is a mean and needn't be a level. Weight in a distant band can pull a mark far out, and the centre too.", "The remaining notes are on the crystal's structure and ground state.", "The crystal lies 9 meV per atom above another structure of this formula, one from our own calculations in space group Cmcm."]}, "run_times": {"this_property": ["Our DFT code, r²SCAN+rVV10 single point with density of states (12 atoms, 84 k-points, 588-point k-mesh for the density of states): 50 s on 16 vCPUs (Intel Xeon)."]}}